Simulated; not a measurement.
{"film": "Ir", "face": "Ir(111)", "precursor": "Ir(CH2CHCH2)3", "co_reactants": ["(CH3)2NNH2"], "about": "A calculated cycle of thermal atomic layer deposition (ALD), in growth on one face of the film itself, so it says nothing of nucleation on another material. Its values are calculated, and use a measurement only where they say so. The precursor and the process may never have been tried, and volatility wasn't calculated. * marks an adsorbed species, (g) a gas and (s) a solid. Formulas show which atoms are joined, and no multiple bonds.", "caveat": "In rev-vdW-DF2's tests of this slab with Cl, CO and an adatom, a finer k-mesh than the energies' moved an energy of adsorption by up to 0.02 eV (1.0%), a wider cell (where the site was the same) by 0.05 eV (2.3%), and more held layers by 0.06 eV (2.9%), where the percentages are of those energies' mean size.", "series": ["Thermal ALD on Ir(111) with (CH3)2NNH2, in which the metal's precursor changes", "Thermal ALD on Ir(111) from Ir(CH2CHCH2)3, in which the co-reactant changes", "Thermal ALD from Ir(CH2CHCH2)3 and (CH3)2NNH2, in which the film or its face changes"], "conditions": "Ir(CH2CHCH2)3 at 10 Pa for 2 s, then (CH3)2NNH2 at 100 Pa for 10 s, each followed by 5 s in vacuum.", "method": {"slab": "The slab was cut from the crystal at rev-vdW-DF2's lattice (a = 3.859 Å), and is 11.1 Å thick, with its lowest 67% of atoms held.", "dft": "Plane-wave PAW DFT in our DFT code. Each adsorbed fragment and each step was calculated alone on a slab about 11 to 14 Å wide. Learned potentials proposed poses and paths, and rev-vdW-DF2 gave the structures and the adsorbates' harmonic vibrations. r²SCAN+rVV10, optB88-vdW and RPBE are single points on those. optB88-vdW is close kin to rev-vdW-DF2, so their agreement shows little. RPBE has no dispersion, and can leave a molecule unbound on those structures, which acts as a false barrier to its landing, so its kinetics means little for bulky precursors.", "network": "The steps were listed by rule: the loss of each ligand, the scissions of small fragments, chosen transfers of H and of ligands, and the ways to volatile products. A step outside that list may be faster. A metal complex or silane that any of our cycles doses is taken only in the pose in which it lands, even where a step makes it on the face. Some have a form that is lower by 0.2 to about 2 eV, so such a step can be far too slow. A larger ligand breaks down only by the one or two routes that a rough search with the learned potential PET-MAD found easiest, and takes H in one order. That choice matters: for one Ru precursor, adding other cycles' carbon fragments cut the growth 7 to 600 times, and the precursor's own deposition thousands of times.", "rates": "Harmonic transition-state theory, on the adsorbates' own modes less a saddle's lowest, with those under 50 cm⁻¹ raised to that, and ideal gases with their full entropy. There's no tunnelling, and equivalent paths count once. Diffusion and a molecule's landing in its adsorbed state are assumed to have no barrier. An atom joins or leaves a solid, with no barrier, as a bare adatom. On a flat face a lone one usually lies well above the solid, so the last ligand may leave more easily at a real step or island. A metal atom can also do so with one of the face's O, as at a kink, and in a further run with one halogen. Either can give etching, which may or may not be real. Where DFT's layers of a compound film's own elements, or of Al or Zn, gather into islands, atoms also pass straight between those and the solids, which can speed etching as well as growth, though a step's values are a lone adatom's. Other atoms first have to leave theirs.", "simulation": "Our own mean-field rate equations, with 15 sites a nm² and nothing fitted to measurements, ran from the clean face for up to 100 cycles. Residues can go on building up for thousands, so even a growth that isn't marked as still changing may later fall, or stop. By-products never return, one with a metal, Si or B but no C or H leaves no faster than its vapour pressure in that functional allows (where it isn't also a reactant, and the calculated solids and 100 Pa of O2 can make it up; RPBE's is often many powers of ten above the others', and can give false etching), and the face keeps its structure. In a cycle, residues stay on top and block the face, and a solid that their chemical potentials favour is only noted. The precursor was also run by itself, on the steps that all its cycles on this face share, and once more with its metal's carbides, nitrides, oxides and phosphides free to grow and one atomic layer of the film within reach. Any carbon of its own can also become graphite, with no barrier, in a third such run, and in no other. In those three its own O, and its N except on a nitride, are crowded as its other fragments are. No other solid has a surface of its own, so the model can miss the growth of an oxide that ends a real window. The cycles ended sooner only where they repeated exactly, or were very slow to integrate. Any others are marked as still changing if their deposit varied by over 5% plus 0.005 atoms a nm² in the last 30, unless they swing. A swing's mean can depend on the time steps. Bare foreign adatoms that are under 1e-20 a site name no solid, unless the face also holds islands of them, or bare carbon chains.", "crowding": "A fragment's binding weakens as in DFT's layers of it, or of one with the same two or more atoms other than H, and steeply beyond the densest, which a small cell can make too sharp for a large ligand. Any other, and NH3, is raised by the layer's spreading pressure times its van der Waals footprint, and if it's volatile by at most its binding. Any attraction in DFT's layers is left out, unless single atoms gather into islands. A gas with a calculated vapour pressure counts as volatile above 1e-4 Pa, a sharp switch that can itself start or stop the growth. Only this cycle's own layers lend their curves, so another cycle on this face may crowd the same fragment differently. A molecule that may lie on top of the layer takes almost no room, so one that evaporates slowly can pile up past a layer. A metal complex's saddle is raised as its reactants are, and any other by the mean of its two sides. There are no hydrogen bonds between unlike species, so NH3 and H2O are hindered too much. In 5678 of our rev-vdW-DF2 calculations of a fragment or a saddle in a layer of another, made after this rule was chosen, the mean rise was 0.52 eV, and 0.80 eV by this rule, whose mean error was 0.50 eV (77% of the rises' mean size). 40% of those layers were of O, CO, Cl or F, and 75% on pure metals. A full layer can jam, since a step's products need their whole size in it, which can give a false lack of growth. Growth can be very sensitive to those sizes: making one residue 7% smaller cut one cycle's a hundredfold, and giving fragments that differ only in H their own sizes, in place of one, moved some onsets by over 200 K, in several functionals alike. The model also assumes that H crowds only H, that bare metal atoms crowd only each other, that a co-reactant's own O, N, halogen, Si, B, Al or Zn species crowd only each other (but for O beside a halide or oxide precursor), and that all the rest crowd each other. In DFT's layers those groups do crowd each other. The assumption stands in for a real layer's defects and for reactions on top of it, so the groups' amounts can add up to more than a real face holds. One further run has a single group. Where a layer was calculated in two cells, and its lone fragment binds more strongly in the wider one than in the narrower, that gain is left out, as is any smaller repulsion."}, "checks_against_measurements": ["This model missed our pass mark against published processes (70% of each outcome right, and temperatures within 50 K, better than guessing their median and 75% in order). So did an earlier version, whose cases guided its changes. It ran at its own doses, on flat faces, and is fitted to no case, but wasn't built blind to any. Growth counted, self-limited or not, at any temperature that the paper tried, unless one foreign solid stayed favoured. The figures are rev-vdW-DF2's. Its new cases are too few for a pass. Of 6 processes that grew the metal, it grew it in 3, but all of those are just old cases with one more dose. In 6 that grew an oxide or a nitride, it grew no metal, but nothing else either. For 7 precursors, its temperatures of decomposition were a mean 219 K from the published ones (42% of the absolute temperature; +162 K with its sign), or 120 K (23%; +40 K) if their carbon can become graphite, against 85 K for guessing their median. Many of the published ones are only upper bounds, and one is disputed. On the old cases, which are no test of the changes, it grew the metal in 19 of the 24 that did (RPBE in 4, and rev-vdW-DF2 in 2 if every adsorbate crowds every other), and wrongly in 3 of the 11 that didn't. It was off by 78 K (16%; +58 K) in 18 lowest reported temperatures of growth, against 47 K for guessing, and by 267 K (50%; +255 K) in 8 of decomposition, or 126 K (24%; +37 K) with graphite, against 86 K. Temperatures outside 50 to 650 °C count as those ends, and without graphite 9 of the 15 precursors didn't decompose below 650 °C. Most of the processes that grew the metal burn the ligands of Ru, Rh or Ir, and none confirms the model's growth from a chloride, or of a silicide or an aluminide.", "Against the tabulated enthalpies of 26 whole reactions of 12 precursors (halides, carbonyls and RuO₄), for each molecule of precursor, the mean absolute error was 1.57 eV (47% of the mean size) in rev-vdW-DF2, 1.59 (47%) in r²SCAN+rVV10, 1.94 (57%) in optB88-vdW and 1.76 (52%) in RPBE. Every one was too far uphill in every method, so the methods' spread doesn't show this error. VASP repeated three of them in all but RPBE, and was a further 0.05 to 0.36 eV uphill (2% to 13% of the error). In rev-vdW-DF2, 93 differences between them of over 0.3 eV (5.1 on average) were 15% off, and 95% had the right sign. So rev-vdW-DF2 missed our pass mark (0.5 eV and 15%). For 3 that burn two precursors' ligands, the mean absolute error was 5.53 eV (8.9% of the mean size) in rev-vdW-DF2, 4.46 (7.1%) in r²SCAN+rVV10, 5.67 (9.1%) in optB88-vdW and 4.88 (7.8%) in RPBE. So rev-vdW-DF2 missed our pass mark (the same).", "Against 15 barriers of small molecules on Ru, Rh, Ir and NiAl, derived from measurements (three are those of functionals that match molecular beams, one of them RPBE), the mean absolute error was 0.41 eV (46% of the mean size) in rev-vdW-DF2, 0.50 (55%) in r²SCAN+rVV10, 0.35 (39%) in optB88-vdW and 0.16 (18%) in RPBE. On average rev-vdW-DF2 put the 7 from the gas 0.56 eV (77%) too low, the 5 splittings on the surface 0.29 eV (31%) too low and the 3 recombinations 0.28 eV (22%) too high. In rev-vdW-DF2, 29 differences between them of over 0.2 eV (0.87 on average) were 58% off, and 86% had the right sign. So rev-vdW-DF2 missed our pass mark (0.2 eV and 25%, with differences under 50% off and 85% right in sign). RPBE met it. Trends between faces are barely tested. No measured case had a halogen, a precursor or a large ligand, or was on Mo or a silicide.", "Against 9 binding energies of H, O and small molecules on Ru, Rh and Ir, derived from measurements, the mean absolute error was 0.33 eV (29% of the mean size) in rev-vdW-DF2, 0.49 (43%) in r²SCAN+rVV10, 0.33 (29%) in optB88-vdW and 0.29 (25%) in RPBE. In rev-vdW-DF2, all of them were too strong. RPBE's error is mostly that of NH₃ and two alkanes, which it binds too weakly or not at all. In rev-vdW-DF2, 7 differences between them of over 0.2 eV (0.61 on average) were 25% off, and 100% had the right sign. So rev-vdW-DF2 missed our pass mark (0.2 eV and 25%, with differences under 50% off and 85% right in sign). Trends between faces are barely tested. No measured case had a halogen, a precursor or a large ligand, or was on Mo or a compound."], "this_network": {"fragments": 69, "steps": {"with a saddle": 111, "with an estimated top": 4}, "layers": 12}, "how_steps_are_given": "Each functional's list is the reaction energy and the barrier (electronic, in eV), and log10 of the rate constant per second at 200, 300 and 400 °C. All are for the bare face, and count from reactants that lie apart, so crowding changes them. A rate is the constant times each reactant's coverage, and a landing's is for one site at its dose's pressure. The bonds and the prefactor are rev-vdW-DF2's, and the prefactor goes with the electronic barrier at 300 °C. The lists of fastest steps rank only scissions, chosen transfers and desorption, and not additions or most other reverse steps, which may be faster.", "cycle": {"simulation": "rev-vdW-DF2's at 325 °C", "outcome": "self-limited growth, with solid C favoured", "its last cycle's balance for each Ir atom, to two figures, without traces but with side reactions, which an endless supply of gas can make huge": "Ir(CH2CHCH2)3(g) + 1900 (CH3)2NNH2(g) → Ir(s) + 1300 CH3NCH2(g) + 0.69 CH2NH(g) + 0.049 C2H2(g) + 1100 HCN(g) + 2500 H2(g) + 260 N2(g) + 780 NH3(g)", "route": "One closed route along that cycle's net flows, for one unit of Ir. Others run beside it, so its net reaction needn't be the balance.", "net": {"reaction": "Ir(CH2CHCH2)3(g) + 9 (CH3)2NNH2(g) → Ir(s) + 9 CH3NCH2(g) + 9 HCN(g) + 33/2 H2(g)", "electronic energy, and free energy at 200, 300 and 400 °C with each gas at 1 bar, in eV": {"rev-vdW-DF2": [15.57, -5.88, -9.39, -12.95], "r²SCAN+rVV10": [18.1, -3.35, -6.86, -10.42], "optB88-vdW": [14.23, -7.22, -10.73, -14.29], "RPBE": [11.71, -9.74, -13.25, -16.81]}, "agreement": "The functionals agree on the sign at 300 °C, where they differ by up to 6.39 eV, or 64% of its mean size.", "by_other_methods": {"about": "Enthalpy at 298 K, partly from measurement. The gases and the solid's free atoms are in each method, in Gaussians, with rev-vdW-DF2's vibrations. The atoms condense by their elements' measured enthalpies of sublimation (CRC Handbook, 2000), and a compound forms from its elements in rev-vdW-DF2. It has no spin–orbit coupling, whose lowering of a heavy atom would put deposition further downhill. No rate or simulation uses it. Against the tabulated enthalpies of 12 reductions of gaseous halides and oxides by H₂, the mean absolute error was 0.46 eV (20% of the mean size) in ωB97M-V, 0.55 (23%) in ωB97M(2) and 0.35 (15%) in CCSD(T). So ωB97M-V missed our pass mark (0.5 eV and 15%). On the 26 reactions by which the slabs' methods were checked, the mean absolute error was 0.72 eV (21% of the mean size) in ωB97M-V, 0.85 (25%) in ωB97M(2) and 0.32 (9.4%) in CCSD(T). On the 3 that burn ligands, the mean absolute error was 1.68 eV (2.7% of the mean size) in ωB97M-V, 1.68 (2.7%) in ωB97M(2) and 0.32 (2.1%) in CCSD(T) (on the 1 that gave a value). No scored case had Rh or Ir.", "enthalpy_at_25_°C_eV": {"CCSD(T)": 9.65, "ωB97M-V": 11.36, "ωB97M(2)": 11.25}}}, "doses": [{"dose": "Ir(CH2CHCH2)3", "sum": "Ir(CH2CHCH2)3(g) → Ir(s) + 3 CHCHC* + 9/2 H2(g)", "steps": [{"step": "Ir(CH2CHCH2)3(g) → Ir(CH2CHCH2)3*", "rev-vdW-DF2": [-1.47, 0.0, 3.7, 3.6, 3.6], "r²SCAN+rVV10": [-1.8, 0.0, 3.7, 3.6, 3.6], "optB88-vdW": [-1.54, 0.0, 3.7, 3.6, 3.6], "RPBE": [0.05, 0.05, -2.1, -1.9, -1.8]}, {"step": "Ir(CH2CHCH2)3* → Ir(CH2CHCH2)2* + CH2CHCH2*", "note": "Its top isn't a converged saddle, but is held where a learned potential's was.", "rev-vdW-DF2": [-3.04, 0.26, 10.5, 10.9, 11.2], "r²SCAN+rVV10": [-3.44, 0.1, 12.3, 12.3, 12.4], "optB88-vdW": [-2.91, 0.38, 9.3, 9.9, 10.3], "RPBE": [-2.09, 1.09, 1.7, 3.6, 5.0], "log10_prefactor": 13.2}, {"step": "Ir(CH2CHCH2)2* → Ir(CH2CHCH2)(CH2CHCH)* + H*", "rev-vdW-DF2": [-0.34, 0.4, 9.6, 10.1, 10.5], "r²SCAN+rVV10": [-0.47, 0.34, 10.3, 10.7, 11.0], "optB88-vdW": [-0.29, 0.51, 8.4, 9.2, 9.7], "RPBE": [-0.25, 0.5, 8.5, 9.2, 9.8], "bonds_at_the_saddle": "C–H 1.48 Å", "log10_prefactor": 13.7}, {"step": "Ir(CH2CHCH2)(CH2CHCH)* → Ir(CH2CHCH2)* + CH2CHCH*", "rev-vdW-DF2": [0.07, 0.47, 8.6, 9.5, 10.1], "r²SCAN+rVV10": [0.1, 0.56, 7.7, 8.7, 9.5], "optB88-vdW": [0.12, 0.48, 8.5, 9.4, 10.1], "RPBE": [-0.21, 0.3, 10.5, 11.1, 11.5], "bonds_at_the_saddle": "Ir–C 2.75 Å", "log10_prefactor": 13.7}, {"step": "Ir(CH2CHCH2)* → Ir(CH2CHCH)* + H*", "rev-vdW-DF2": [0.27, 0.88, 4.0, 5.5, 6.5], "r²SCAN+rVV10": [0.2, 0.84, 4.5, 5.8, 6.8], "optB88-vdW": [0.33, 0.98, 3.0, 4.6, 5.7], "RPBE": [0.59, 1.18, 0.8, 2.8, 4.2], "bonds_at_the_saddle": "C–H 1.45 Å", "log10_prefactor": 13.2}, {"step": "Ir(CH2CHCH)* → Ir* + CH2CHCH*", "rev-vdW-DF2": [0.17, 0.84, 3.4, 4.9, 6.0], "r²SCAN+rVV10": [0.16, 0.88, 3.0, 4.6, 5.7], "optB88-vdW": [0.22, 0.88, 3.0, 4.6, 5.7], "RPBE": [0.46, 1.17, 0.0, 2.1, 3.6], "bonds_at_the_saddle": "Ir–C 2.78 Å", "log10_prefactor": 12.3}, {"step": "CH2CHCH2* → CH2CCH2* + H*", "rev-vdW-DF2": [-0.05, 0.4, 9.6, 10.1, 10.5], "r²SCAN+rVV10": [-0.11, 0.35, 10.1, 10.6, 10.9], "optB88-vdW": [0.02, 0.51, 8.5, 9.2, 9.7], "RPBE": [0.02, 0.49, 8.7, 9.4, 9.8], "bonds_at_the_saddle": "C–H 1.49 Å", "log10_prefactor": 13.6}, {"step": "CH2CCH2* → CH2CCH* + H*", "rev-vdW-DF2": [-0.16, 0.41, 9.6, 10.2, 10.6], "r²SCAN+rVV10": [-0.2, 0.37, 10.0, 10.5, 10.8], "optB88-vdW": [-0.1, 0.5, 8.6, 9.3, 9.8], "RPBE": [-0.1, 0.47, 8.9, 9.6, 10.1], "bonds_at_the_saddle": "C–H 1.45 Å", "log10_prefactor": 13.7}, {"step": "CH2CHCH* → CH2CHC* + H*", "times": "2", "rev-vdW-DF2": [-0.2, 0.31, 10.7, 11.1, 11.4], "r²SCAN+rVV10": [-0.25, 0.27, 11.2, 11.5, 11.8], "optB88-vdW": [-0.16, 0.38, 10.0, 10.6, 11.0], "RPBE": [-0.17, 0.35, 10.4, 10.9, 11.2], "bonds_at_the_saddle": "C–H 1.50 Å", "log10_prefactor": 13.9}, {"step": "CH2CCH* → CH2C* + CH*", "rev-vdW-DF2": [-0.63, 0.81, 4.8, 6.3, 7.3], "r²SCAN+rVV10": [-0.77, 0.75, 5.4, 6.8, 7.7], "optB88-vdW": [-0.58, 0.85, 4.3, 5.9, 7.0], "RPBE": [-0.63, 0.81, 4.8, 6.3, 7.3], "bonds_at_the_saddle": "C–C 2.22 Å", "log10_prefactor": 13.4}, {"step": "CH2CHC* → CHCHC* + H*", "times": "2", "rev-vdW-DF2": [0.11, 0.71, 6.8, 7.9, 8.7], "r²SCAN+rVV10": [0.0, 0.63, 7.6, 8.6, 9.3], "optB88-vdW": [0.18, 0.81, 5.6, 7.0, 7.9], "RPBE": [0.2, 0.8, 5.8, 7.1, 8.0], "bonds_at_the_saddle": "C–H 1.46 Å", "log10_prefactor": 14.1}, {"step": "CH2C* → CHC* + H*", "rev-vdW-DF2": [0.66, 1.44, -0.1, 2.3, 4.0], "r²SCAN+rVV10": [0.58, 1.46, -0.4, 2.0, 3.8], "optB88-vdW": [0.72, 1.5, -0.8, 1.7, 3.5], "RPBE": [0.75, 1.55, -1.3, 1.3, 3.1], "bonds_at_the_saddle": "C–H 1.60 Å", "log10_prefactor": 14.9}, {"step": "CHC* + CH* → CHCHC*", "rev-vdW-DF2": [0.0, 1.27, -0.5, 1.8, 3.4], "r²SCAN+rVV10": [0.08, 1.4, -1.9, 0.7, 2.5], "optB88-vdW": [-0.05, 1.25, -0.3, 2.0, 3.6], "RPBE": [-0.01, 1.27, -0.6, 1.8, 3.4], "bonds_at_the_saddle": "C–C 2.00 Å", "log10_prefactor": 13.0}, {"step": "2 H* → H2*", "times": "9/2", "rev-vdW-DF2": [0.96, 1.01, 4.0, 6.0, 7.3], "r²SCAN+rVV10": [1.18, 1.19, 2.2, 4.4, 6.0], "optB88-vdW": [0.88, 0.95, 4.7, 6.5, 7.8], "RPBE": [0.77, 0.93, 4.9, 6.7, 7.9], "bonds_at_the_saddle": "H–H 0.76 Å", "log10_prefactor": 14.9}, {"step": "H2* → H2(g)", "times": "9/2", "rev-vdW-DF2": [0.05, 0.05, 11.1, 11.0, 11.0], "r²SCAN+rVV10": [0.06, 0.06, 11.0, 10.9, 10.9], "optB88-vdW": [0.06, 0.06, 11.0, 10.9, 10.9], "RPBE": [-0.02, 0.0, 11.8, 11.6, 11.5], "log10_prefactor": 11.4}, {"step": "Ir* → Ir(s)", "reaction_energy_eV": {"rev-vdW-DF2": -1.83, "r²SCAN+rVV10": -1.93, "optB88-vdW": -1.73, "RPBE": -1.72}}]}, {"dose": "(CH3)2NNH2", "sum": "9 (CH3)2NNH2(g) + 3 CHCHC* → 9 CH3NCH2(g) + 9 HCN(g) + 12 H2(g)", "steps": [{"step": "(CH3)2NNH2(g) → (CH3)2NNH2*", "times": "9", "rev-vdW-DF2": [-1.85, 0.0, 5.0, 5.0, 4.9], "r²SCAN+rVV10": [-2.19, 0.0, 5.0, 5.0, 4.9], "optB88-vdW": [-1.83, 0.0, 5.0, 5.0, 4.9], "RPBE": [-0.47, 0.0, 3.8, 3.1, 2.7]}, {"step": "(CH3)2NNH2* → N(CH3)2* + NH2*", "times": "9", "rev-vdW-DF2": [-0.88, 0.2, 11.5, 11.8, 12.0], "r²SCAN+rVV10": [-0.96, 0.29, 10.6, 11.0, 11.3], "optB88-vdW": [-0.86, 0.17, 11.9, 12.1, 12.2], "RPBE": [-0.81, 0.2, 11.5, 11.8, 12.0], "bonds_at_the_saddle": "N–N 1.90 Å", "log10_prefactor": 13.5}, {"step": "N(CH3)2* → CH3NCH2* + H*", "times": "9", "rev-vdW-DF2": [-0.54, 0.39, 9.7, 10.3, 10.7], "r²SCAN+rVV10": [-0.6, 0.35, 10.1, 10.6, 10.9], "optB88-vdW": [-0.48, 0.48, 8.7, 9.5, 10.0], "RPBE": [-0.46, 0.46, 8.9, 9.6, 10.1], "bonds_at_the_saddle": "C–H 1.40 Å", "log10_prefactor": 13.6}, {"step": "CH3NCH2* → CH3NCH2(g)", "times": "9", "rev-vdW-DF2": [1.98, 1.98, -1.9, 1.6, 4.1], "r²SCAN+rVV10": [2.27, 2.27, -4.9, -0.9, 1.9], "optB88-vdW": [1.9, 1.9, -1.1, 2.3, 4.6], "RPBE": [0.85, 0.85, 10.2, 11.6, 12.6], "log10_prefactor": 19.0}, {"step": "CHCHC* → CHC* + CH*", "times": "3", "rev-vdW-DF2": [0.0, 1.27, 0.6, 2.9, 4.5], "r²SCAN+rVV10": [-0.08, 1.32, 0.2, 2.5, 4.1], "optB88-vdW": [0.05, 1.3, 0.4, 2.7, 4.3], "RPBE": [0.01, 1.29, 0.5, 2.8, 4.4], "bonds_at_the_saddle": "C–C 2.00 Å", "log10_prefactor": 14.1}, {"step": "NH2* → NH* + H*", "times": "9", "rev-vdW-DF2": [-0.21, 1.04, 3.8, 5.5, 6.6], "r²SCAN+rVV10": [-0.25, 1.05, 3.7, 5.4, 6.6], "optB88-vdW": [-0.19, 1.1, 3.2, 5.0, 6.2], "RPBE": [-0.15, 1.13, 2.9, 4.7, 6.0], "bonds_at_the_saddle": "N–H 1.36 Å", "log10_prefactor": 14.6}, {"step": "NH* → H* + N*", "times": "9", "rev-vdW-DF2": [0.21, 1.19, 2.1, 4.1, 5.5], "r²SCAN+rVV10": [0.14, 1.21, 2.0, 4.0, 5.4], "optB88-vdW": [0.23, 1.24, 1.6, 3.7, 5.1], "RPBE": [0.23, 1.2, 2.1, 4.1, 5.5], "bonds_at_the_saddle": "N–H 1.41 Å", "log10_prefactor": 14.6}, {"step": "CHC* + H* → C2H2*", "times": "3", "rev-vdW-DF2": [-0.56, 0.78, 5.0, 6.4, 7.4], "r²SCAN+rVV10": [-0.46, 0.82, 4.5, 6.0, 7.1], "optB88-vdW": [-0.61, 0.83, 4.4, 5.9, 7.0], "RPBE": [-0.61, 0.81, 4.7, 6.1, 7.1], "bonds_at_the_saddle": "C–H 1.48 Å", "log10_prefactor": 13.2}, {"step": "C2H2* → 2 CH*", "times": "3", "rev-vdW-DF2": [-0.63, 0.63, 6.7, 7.7, 8.5], "r²SCAN+rVV10": [-0.71, 0.61, 6.9, 7.9, 8.7], "optB88-vdW": [-0.56, 0.67, 6.2, 7.4, 8.2], "RPBE": [-0.58, 0.66, 6.4, 7.5, 8.3], "bonds_at_the_saddle": "C–C 2.33 Å", "log10_prefactor": 13.3}, {"step": "CH* + N* → HCN*", "times": "9", "rev-vdW-DF2": [0.89, 1.75, -5.2, -1.9, 0.4], "r²SCAN+rVV10": [0.99, 1.85, -6.3, -2.8, -0.4], "optB88-vdW": [0.82, 1.75, -5.2, -2.0, 0.3], "RPBE": [0.8, 1.7, -4.7, -1.5, 0.7], "bonds_at_the_saddle": "C–N 1.71 Å", "log10_prefactor": 13.5}, {"step": "HCN* → HCN(g)", "times": "9", "rev-vdW-DF2": [1.42, 1.42, 2.4, 5.0, 6.7], "r²SCAN+rVV10": [1.67, 1.67, -0.2, 2.8, 4.9], "optB88-vdW": [1.27, 1.27, 3.9, 6.2, 7.8], "RPBE": [0.67, 0.67, 10.3, 11.5, 12.3], "log10_prefactor": 17.4}, {"step": "2 H* → H2*", "times": "12", "values": "as above"}, {"step": "H2* → H2(g)", "times": "12", "values": "as above"}]}]}, "competing_reactions": {"fastest_steps_of_each_reactant_and_ligand": {"Ir(CH2CHCH2)3*": [{"step": "Ir(CH2CHCH2)3* → Ir(CH2CHCH2)2* + CH2CHCH2*", "values": "as above"}, {"step": "Ir(CH2CHCH2)3* → Ir(CH2CHCH2)2(CH2CCH2)* + H*", "rev-vdW-DF2": [-2.81, 0.48, 9.4, 10.1, 10.7], "r²SCAN+rVV10": [-3.15, 0.42, 10.0, 10.6, 11.1], "optB88-vdW": [-2.63, 0.5, 9.1, 9.9, 10.5], "RPBE": [-1.61, 0.49, 9.2, 10.0, 10.5], "bonds_at_the_saddle": "C–H 1.83 Å", "log10_prefactor": 14.3}, {"step": "Ir(CH2CHCH2)3* → Ir(CH2CHCH2)2(CH2CHCH)* + H*", "rev-vdW-DF2": [-2.65, 0.33, 9.6, 10.1, 10.5], "r²SCAN+rVV10": [-3.02, 0.24, 10.6, 10.9, 11.2], "optB88-vdW": [-2.44, 0.4, 8.8, 9.5, 10.0], "RPBE": [-1.4, 0.85, 4.1, 5.6, 6.6], "bonds_at_the_saddle": "C–H 1.40 Å", "log10_prefactor": 13.0}, {"step": "Ir(CH2CHCH2)3* → Ir(CH2CHCH2)3(g)", "rev-vdW-DF2": [1.47, 1.47, 2.5, 5.2, 7.1], "r²SCAN+rVV10": [1.8, 1.8, -1.0, 2.3, 4.6], "optB88-vdW": [1.54, 1.54, 1.8, 4.6, 6.6], "RPBE": [-0.05, 0.0, 13.0, 13.1, 13.1], "log10_prefactor": 18.1}], "(CH3)2NNH2*": [{"step": "(CH3)2NNH2* → N(CH3)2* + NH2*", "values": "as above"}, {"step": "(CH3)2NNH2* → CH3N(CH2)NH2* + H*", "rev-vdW-DF2": [-0.43, 0.74, 7.0, 8.1, 8.9], "r²SCAN+rVV10": [-0.52, 0.77, 6.7, 7.9, 8.7], "optB88-vdW": [-0.35, 0.8, 6.3, 7.6, 8.4], "RPBE": [-0.29, 0.68, 7.5, 8.6, 9.3], "bonds_at_the_saddle": "C–H 1.52 Å", "log10_prefactor": 14.6}, {"step": "(CH3)2NNH2* → (CH3)2NNH2(g)", "rev-vdW-DF2": [1.85, 1.85, -0.4, 2.8, 5.0], "r²SCAN+rVV10": [2.19, 2.19, -4.1, -0.2, 2.4], "optB88-vdW": [1.83, 1.83, -0.2, 3.0, 5.2], "RPBE": [0.47, 0.47, 13.0, 13.1, 13.1], "log10_prefactor": 19.0}], "CH2CHCH2*": [{"step": "CH2CHCH2* → CH2CCH2* + H*", "values": "as above"}, {"step": "CH2CHCH2* → CH2CHCH* + H*", "rev-vdW-DF2": [-0.1, 0.47, 8.6, 9.2, 9.7], "r²SCAN+rVV10": [-0.18, 0.43, 9.0, 9.6, 10.0], "optB88-vdW": [-0.02, 0.59, 7.3, 8.2, 8.8], "RPBE": [-0.01, 0.57, 7.5, 8.3, 8.9], "bonds_at_the_saddle": "C–H 1.47 Å", "log10_prefactor": 13.3}]}, "the_precursor_alone": {"about": "One dose and purge of the precursor on the clean face at 400 °C, in rev-vdW-DF2's simulation.", "gases_given_off_less_taken_up_per_nm2": {"H2(g)": 6.5, "Ir(CH2CHCH2)3(g)": -1.4, "C2H2(g)": 1.1}, "left_on_each_nm2": {"CHCHC*": 2.8, "C*": 0.86, "CH*": 0.49, "C2*": 0.38, "CHC*": 0.086}, "one_of_its_routes": "Ir(CH2CHCH2)3(g) → Ir(s) + 3 CHCHC* + 9/2 H2(g)", "steps": [{"step": "Ir(CH2CHCH2)3(g) → Ir(CH2CHCH2)3*", "values": "as above"}, {"step": "Ir(CH2CHCH2)3* → Ir(CH2CHCH2)2* + CH2CHCH2*", "values": "as above"}, {"step": "Ir(CH2CHCH2)2* → Ir(CH2CHCH2)(CH2CHCH)* + H*", "values": "as above"}, {"step": "Ir(CH2CHCH2)(CH2CHCH)* → Ir(CH2CHCH2)* + CH2CHCH*", "values": "as above"}, {"step": "Ir(CH2CHCH2)* → Ir(CH2CHCH)* + H*", "values": "as above"}, {"step": "Ir(CH2CHCH)* → Ir* + CH2CHCH*", "values": "as above"}, {"step": "CH2CHCH2* → CH2CCH2* + H*", "values": "as above"}, {"step": "CH2CCH2* → CH2CCH* + H*", "values": "as above"}, {"step": "CH2CHCH* → CH2CHC* + H*", "times": "2", "values": "as above"}, {"step": "CH2CCH* → CH2C* + CH*", "values": "as above"}, {"step": "CH2CHC* → CHCHC* + H*", "times": "2", "values": "as above"}, {"step": "CH2C* → CHC* + H*", "values": "as above"}, {"step": "CHC* + CH* → CHCHC*", "values": "as above"}, {"step": "2 H* → H2*", "times": "9/2", "values": "as above"}, {"step": "H2* → H2(g)", "times": "9/2", "values": "as above"}, {"step": "Ir* → Ir(s)", "values": "as above"}]}, "by_thermodynamics": {"about": "Each reactant's most favourable overall reaction by itself or with the film, whatever its rate, among the calculated solids and this network's gases, by rev-vdW-DF2's free energy at 300 °C.", "Ir(CH2CHCH2)3": {"reaction": "Ir(CH2CHCH2)3(g) → Ir(s) + 21/4 C(s) + 15/4 CH4(g)", "electronic energy, and free energy at 200, 300 and 400 °C with each gas at 1 bar, in eV": {"rev-vdW-DF2": [-5.59, -7.32, -7.64, -7.96], "r²SCAN+rVV10": [-5.74, -7.47, -7.79, -8.11], "optB88-vdW": [-5.63, -7.36, -7.69, -8.0], "RPBE": [-5.03, -6.76, -7.09, -7.4]}, "agreement": "The functionals agree on the sign at 300 °C, where they differ by up to 0.70 eV, or 9% of its mean size."}, "(CH3)2NNH2": {"reaction": "(CH3)2NNH2(g) → N2(g) + 2 CH4(g)", "electronic energy, and free energy at 200, 300 and 400 °C with each gas at 1 bar, in eV": {"rev-vdW-DF2": [-1.71, -3.26, -3.54, -3.81], "r²SCAN+rVV10": [-1.76, -3.32, -3.59, -3.87], "optB88-vdW": [-1.83, -3.38, -3.66, -3.94], "RPBE": [-2.3, -3.86, -4.13, -4.41]}, "agreement": "The functionals agree on the sign at 300 °C, where they differ by up to 0.59 eV, or 16% of its mean size."}}, "decomposition_in_the_gas": {"method": "Single points in Gaussian bases in our DFT code, on PBE0-D3(BJ) structures, for the single steps that a search with the learned potential OrbMol-v2 found likeliest. Saddles have transition-state theory's rates, and bonds that break without one a ceiling, from rejoining at every collision. The rates are for 10 Pa of the vapour in 100 Pa of N2, and are forward ones alone, so less is lost where the products rejoin. Surfaces, chains and routes of several steps aren't counted, and can be far faster. Against 5 measured rates of silanes' and aluminium alkyls' eliminations at high pressure, the rates were off by a mean factor of 18.1 in ωB97M-V, 19.8 in PBE0-D3(BJ) and 86.0 in r²SCAN-D4. As free-energy barriers, in ωB97M-V, 8 differences between them of over 0.2 eV (0.68 on average) were 29% off, and 100% had the right sign. So ωB97M-V missed our pass mark (tenfold, with differences under 50% off and 85% right in sign). No transition metal's rate was checked, nor the slowing at low pressure. These rates aren't in the simulation.", "Ir(CH2CHCH2)3": {"no_result": "It isn't given here."}, "(CH3)2NNH2": {"fastest_at_400_°C": "(CH3)2NNH2 → N(CH3)2 + NH2", "log10 of a ceiling on the calculated channels' forward rate per second at 200, 300 and 400 °C": {"ωB97M-V": [-9.6, -4.9, -1.7], "PBE0-D3(BJ)": [-8.5, -4.0, -1.1], "r²SCAN-D4": [-6.3, -2.5, 0.1], "ωB97M(2)": [-10.2, -5.3, -2.0], "CCSD(T)": [-9.4, -4.7, -1.6]}}}}, "simulated_growth": {"about": "Simulated every 25 °C. Growth is the metal's atoms a nm² in the last cycle, and counts from 0.15. It's unlimited, as in chemical vapour deposition, if it's over 30 or if a dose of the precursor by itself still deposits over a quarter as much after 200 to 1,900 s of it, on the shared steps, which lack any traps or routes that this cycle's add. That deposit may then still be changing, by tenfold or more. What one reactant deposits otherwise is named at about that share, and etching is a net loss of the metal. Such rates assume an endless supply of gas. Self-limited growth needn't be saturated, since the cycle may clear the residues that stop a reactant by itself. A window is where growth is self-limited, the metal's share of the deposit is within 9 at.% of the film's, the precursor doesn't go on depositing with its residues, and no foreign solid is named. One is named only if it's favoured at the end of every dose (in unlimited growth, of the precursor's), among the elements and the incomplete set of compounds, nearly all binary, that were calculated. The face also has to hold over one atom a nm² of each of its foreign elements, even if only in whole ligands, so a solid may be favoured within a window too. Of several, the one that gains most for each of its atoms is named, though another may be more stable. Wherever growth passed those tests as self-limited, up to five cycles were also run with the precursor's dose 100 times as long, and likewise with that of any co-reactant with Al or Zn. The precursor's part of a deposit is its metal, and that co-reactant's is all the rest. Unless that part was then under 4.5 atoms a nm², or under 7.5 times the usual growth, whole runs followed with the dose 10 and 100 times as long, and one that swings gives its mean. A rise from one length to the next is steep if each usual dose's length adds over 0.15 atoms a nm², and over a quarter of the usual growth. Growth doesn't count as self-limited where that part passes 45 atoms a nm² (80 for the precursor on a metal, with a co-reactant of Si or B, or with one of Al or Zn where the precursor alone deposits under 0.15) with or after a steep rise, even if it then levels off. Where the hundredfold dose gave under 45, but over 13.5 and over 22.5 times the usual growth, a dose 1,000 times as long was run too, which counts only if its own rise is steep. All those runs start from the clean face, which a longer dose can poison sooner, so a rise can be missed. The amounts are given up to 400 °C, and not for the further runs. All four functionals put every checked deposition from a halide, a carbonyl or RuO4 too far uphill, by about half of its enthalpy's mean size, so a lack of growth, or etching, may be false even where they agree.", "doubt": "As the precursor lands, a ligand already lets go of much of its hold on the metal, so its binding includes that, and its first barriers aren't those of the whole molecule. Whether a search finds such a form is partly chance, and can make similar precursors' binding differ by over 2 eV. The precursor's carbon has no sink in the model's main runs, so any that stays shuts the face, and limits the growth by assumption. A lack of deposition by the precursor alone, or a window's upper end, is therefore no sign that it's stable. In the other limit, if its carbon can also become graphite with no barrier, which may be too easy, the precursor alone first goes on depositing at 200 °C in rev-vdW-DF2. Only bare C atoms and chains become graphite, so any other fragments can jam the face, and delay that by over 100 K. Whether rev-vdW-DF2 has a window rests on which adsorbates are assumed to crowd each other.", "rev-vdW-DF2": {"outcomes": {"50 to 200 °C": "no growth of Ir, with solid C favoured", "225 to 425 °C": "self-limited growth, with solid C favoured", "450 to 650 °C": "unlimited growth, with solid C favoured"}, "°C": [100, 150, 200, 250, 300, 350, 400], "Ir in a cycle": [0, 0, 0.11, 1.2, 1.5, 1.6, 1.7], "Ir from the precursor alone, with no sink for its carbon": [0, 0, 0.0084, 0.017, 0.035, 0.084, 0.23], "Ir from the precursor alone, if its residues can form solids, and its carbon graphite, with no barrier": [0, 0, 2.0, 4.4, 37, 570, 6700], "atoms a nm² in a cycle with longer doses of Ir(CH2CHCH2)3": {"375 °C": {"times as long": [1, 10, 100], "Ir": [1.6, 2.7, 13]}, "400 °C": {"times as long": [1, 10, 100], "Ir": [1.7, 3.4, 20]}}, "C left in broken ligands by its first dose": [9.0, 12, 12, 12, 12, 11, 10], "at_200_°C_where_the_cycles_give_no_growth": {"left_on_each_nm2": {"N*": 6.8, "CNH*": 2.7, "CNH2*": 2.0, "CHCHC*": 1.0}, "most_limiting_step": "CN* + H* → HCN*, in the dose and purge of (CH3)2NNH2. Its barrier on the bare face is 0.95 eV. Made ten times faster both ways, it raises the growth a few cycles later from 0.11 to 0.47, the most of 53 tried that pile up no residue. Over the last 20 of 200 more cycles the mean growth is 0.47 with that haste, and 0.11 without."}}, "r²SCAN+rVV10": {"outcomes": {"50 to 225 °C": "no growth of Ir, with solid C favoured", "250 to 300 °C": "self-limited growth, with solid C favoured", "325 to 650 °C": "unlimited growth, with solid C favoured"}, "°C": [100, 150, 200, 250, 300, 350, 400], "Ir in a cycle": [0, 0, 0.0088, 1.0, 1.9, 2.2, 2.5], "Ir from the precursor alone, with no sink for its carbon": [0.028, 0, 0, 0.026, 0.2, 0.69, 1.1], "Ir from the precursor alone, if its residues can form solids, and its carbon graphite, with no barrier": [0.028, 0, 0, 1.7, 4.9, 49, 570], "atoms a nm² in a cycle with longer doses of Ir(CH2CHCH2)3": {"300 °C": {"times as long": [1, 10, 100], "Ir": [1.9, 3.7, 21]}}, "C left in broken ligands by its first dose": [8.7, 12, 13, 12, 12, 12, 12], "at_225_°C_where_the_cycles_give_no_growth": {"left_on_each_nm2": {"N*": 6.8, "CHCHC*": 4.0, "CN*": 0.07, "CNH*": 0.065}, "most_limiting_step": "CHCHC* → CHC* + CH*, in the dose and purge of (CH3)2NNH2. Its barrier on the bare face is 1.32 eV. Made ten times faster both ways, it raises the growth a few cycles later from 0.14 to 0.73, the most of 42 tried that pile up no residue. Over the last 20 of 200 more cycles the mean growth is 0.73 with that haste, and 0.14 without."}}, "optB88-vdW": {"outcomes": {"50 to 225 °C": "no growth of Ir, with solid C favoured", "250 to 375 °C": "self-limited growth, with solid C favoured", "400 to 650 °C": "unlimited growth, with solid C favoured"}, "°C": [100, 150, 200, 250, 300, 350, 400], "Ir in a cycle": [0, 0, 0, 0.24, 1.1, 1.5, 1.9], "Ir from the precursor alone, with no sink for its carbon": [0, 0, 0, 0.0094, 0.035, 0.14, 0.59], "Ir from the precursor alone, if its residues can form solids, and its carbon graphite, with no barrier": [0, 0.0062, 0.85, 4.1, 30, 450, 5000], "atoms a nm² in a cycle with longer doses of Ir(CH2CHCH2)3": {"350 °C": {"times as long": [1, 10, 100], "Ir": [1.5, 2.6, 13]}, "375 °C": {"times as long": [1, 10, 100], "Ir": [1.6, 3.8, 24]}}, "C left in broken ligands by its first dose": [8.8, 12, 12, 12, 12, 11, 9.3], "at_225_°C_where_the_cycles_give_no_growth": {"left_on_each_nm2": {"N*": 6.5, "CNH*": 5.8, "CN*": 1.0, "CNH2*": 0.2}, "most_limiting_step": "CN* + H* → HCN*, in the dose and purge of (CH3)2NNH2. Its barrier on the bare face is 1.04 eV. Made ten times faster both ways, it raises the growth a few cycles later from 0.014 to 0.36, the most of 61 tried that pile up no residue. Over the last 20 of 200 more cycles the mean growth is 0.36 with that haste, and 0.014 without."}}, "RPBE": {"outcomes": {"50 to 250 °C": "no growth of Ir, with solid C favoured", "275 to 650 °C": "no growth of Ir"}, "°C": [100, 150, 200, 250, 300, 350, 400], "Ir in a cycle": [0, 0, 0, 0, 0, 0, 0], "Ir from the precursor alone, with no sink for its carbon": [0, 0, 0, 0, 0, 0, 0], "Ir from the precursor alone, if its residues can form solids, and its carbon graphite, with no barrier": [0, 0, 0, 0, 0, 0, 0], "C left in broken ligands by its first dose": [0, 0, 0, 0, 0, 0.0058, 0.012], "at_400_°C_where_the_cycles_give_no_growth": {"left_on_each_nm2": {"N*": 3.9, "CN*": 0.34}, "most_limiting_step": "Ir(CH2CHCH2)3* → Ir(CH2CHCH2)2(CH2CCH2)* + H*, in the dose and purge of Ir(CH2CHCH2)3. Its barrier on the bare face is 0.49 eV. Made ten times faster both ways, it raises the growth a few cycles later from 0.0011 to 0.011, the most of 53 tried that pile up no residue. Over the last 20 of 200 more cycles the mean growth is 0.011 with that haste, and 0.0011 without."}}, "rev-vdW-DF2, if every adsorbate crowds every other": {"50 °C": "no growth of Ir, with solid C favoured", "75 to 100 °C": "no growth of Ir", "125 to 150 °C": "no growth of Ir, with solid C favoured", "175 to 200 °C": "no growth of Ir", "225 to 250 °C": "no growth of Ir, with solid C favoured", "275 to 325 °C": "self-limited growth, with solid C favoured", "350 to 400 °C": "self-limited growth", "425 to 650 °C": "unlimited growth, with solid C favoured"}}, "one_simulated_cycle": {"about": "Cycle 3 of rev-vdW-DF2's simulation at 325 °C, on each nm². Only the largest amounts are given.", "doses": [{"dose": "Ir(CH2CHCH2)3", "gases_given_off_less_taken_up": {"H2(g)": 5.7, "HCN(g)": 4.1, "Ir(CH2CHCH2)3(g)": -1.5, "C2H2(g)": 0.061}, "left_after_its_purge": {"CHCHC*": 3.4, "N*": 3.0, "CH*": 0.66, "C*": 0.29}}, {"dose": "(CH3)2NNH2", "gases_given_off_less_taken_up": {"H2(g)": 3800, "(CH3)2NNH2(g)": -2900, "CH3NCH2(g)": 2000, "HCN(g)": 1700, "NH3(g)": 1200, "N2(g)": 400, "CH2NH(g)": 1.1}, "left_after_its_purge": {"N*": 5.5, "CN*": 1.6}}]}, "simulated_window_up_to_400_°C": {"rev-vdW-DF2": "none", "r²SCAN+rVV10": "none", "optB88-vdW": "none", "RPBE": "none", "agreement": "No functional has one.", "rev-vdW-DF2, if every adsorbate crowds every other": "350 to 400 °C", "self-limited growth, without the window's other conditions": {"rev-vdW-DF2": "225 to 400 °C", "r²SCAN+rVV10": "250 to 300 °C", "optB88-vdW": "250 to 375 °C", "RPBE": "none"}}}